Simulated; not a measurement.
{"formula": "Mg2Pd2Pt4P", "space_group": "I4/mmm", "property": "plasma frequency and Fermi velocity", "method": {"name": "r²SCAN", "program": "The DFT code and BoltzTraP2 26.3.1", "known_error": "In our tests on 28 metals, its plasma frequencies missed the measured ones by 13% in the median and were mostly too high, most of all in the magnets Fe and FeSn, at 1.7 and 2.6 times the measured."}, "notes": ["BoltzTraP2 interpolated the bands from 330 irreducible k-points. The sums over the Fermi surface are at 300 K, without spin–orbit coupling. The plasma frequency is Drude's, unscreened. All electrons are taken to have one mean free path λ, which isn't calculated. Correlations that make electrons heavier are left out."], "values": {"plasma_frequency_eV": 3.89, "rms_fermi_velocity_1e5_m_per_s": 4.67, "resistivity_times_mean_free_path_1e-16_ohm_m2": 17.1, "lowest_plasma_frequency_eV": 3.85, "highest_plasma_frequency_eV": 3.98, "resistivity_times_mean_free_path_along_best_axis_1e-16_ohm_m2": 16.7, "resistivity_times_mean_free_path_along_worst_axis_1e-16_ohm_m2": 17.3}, "structure": {"cell": {"a": 5.867, "c": 8.415}, "sites": [["Mg", "4d", 0, 0.5, 0.25], ["Pd", "4e", 0, 0, 0.2642], ["Pt", "8h", 0.2661, 0.2661, 0], ["P", "2a", 0, 0, 0]], "relaxed_in": "r²SCAN", "starting_structure": "a calculated one from the Alexandria database"}, "ground_state": {"method": "r²SCAN", "program": "dft", "energy_above_hull_meV_per_atom": 44, "magnetic_order": "none"}, "notes_on_the_results": {"notes": ["The plasma frequency is 3.85 eV in the ab plane and 3.98 along c, with a root mean square of 3.89. On their own k-mesh, these sums have 0.43 states per eV and atom at the Fermi level.", "The resistivity times λ is 17.3 × 10⁻¹⁶ Ω m² in the ab plane and 16.7 along c, with a harmonic mean of 17.1."]}, "run_times": {"this_property": ["r²SCAN single point with band energies, 2 runs (9 atoms, 7×7×7 k-mesh): 15 s (bands at 59 k-points) and 18 s (bands at 126 k-points) on 4 vCPUs (AMD EPYC).", "r²SCAN single point with band energies, 3 runs (9 atoms, 7×7×7 k-mesh): from 9 s (bands at 330 k-points) to 16 s (bands at 320 k-points) on 16 vCPUs (AMD EPYC), summing to 38 s.", "BoltzTraP2, band interpolation and Boltzmann transport, 3 runs (9 atoms, 5 bands): from 6 s (59 irreducible k-points) to 7 s (330 irreducible k-points) on 4 vCPUs (AMD EPYC), summing to 19 s.", "Together these used 14 vCPU-minutes."]}}